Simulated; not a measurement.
{"formula": "CdIn4As4Se", "space_group": "R3m", "property": "point defect", "of": {"defect": "Y on Cd's site"}, "method": {"name": "r²SCAN+rVV10 supercell at one k-point, searched from several starting structures in PBEsol, corrected for its size, and set against HSE06's band edges", "program": "VASP 6.6.1, with our DFT code for the band edges and the permittivity, and pydefect 0.10.1 for the correction"}, "notes": ["Charges from +1 to −1 were calculated, in a supercell of 70 atoms whose images lie 11.4 Å apart. There, at one mean-value k-point, away from Γ, VASP relaxed eleven defect structures with PBEsol, and then, with r²SCAN+rVV10, the best at each charge that the defect held. A relaxation stops, often at its first step in the second functional, once it is predicted to gain under 4 meV more in the first or 8 meV in the second, and that gain is counted. One that runs out of steps may have up to 50 meV left. The size correction (after Kumagai and Oba) uses a static permittivity of 12.9 to 13.0 by axis, from our DFT code's perturbation theory with r²SCAN. That functional gives this crystal a direct gap of only 0.16 eV, so the permittivity is a rough one, from a coarse k-mesh that avoids the points of high symmetry."], "caution": "Some of these results are doubtful; see the notes after them.", "structure": {"cell": {"a": 4.299, "c": 52.852}, "sites": [["Cd", "3a", 0, 0, 0], ["In", "3a", 0, 0, 0.1983], ["In", "3a", 0, 0, 0.3986], ["In", "3a", 0, 0, 0.5978], ["In", "3a", 0, 0, 0.7984], ["As", "3a", 0, 0, 0.049], ["As", "3a", 0, 0, 0.2484], ["As", "3a", 0, 0, 0.4488], ["As", "3a", 0, 0, 0.8486], ["Se", "3a", 0, 0, 0.6474]], "relaxed_in": "r²SCAN+rVV10", "starting_structure": "a calculated one, made by putting other elements into a structure from the Materials Project or the Crystallography Open Database and relaxing it with the learned potential PET-OMat"}, "values": {"host_band_gap_eV": 0.43, "stable_charges": [1, 0], "transition_levels": [{"charges": "+1/0", "above_valence_band_eV": 0.43, "below_conduction_band_eV": 0.01, "kind": "shallow donor"}], "formation_energy_with_fermi_level_at_valence_band_top_eV": {"+1": 0.67, "0": 1.09}, "formation_energy_with_fermi_level_in_mid_gap_eV": 0.88, "growth_for_these_energies": {"favours_the_defect": "most", "chemical_potentials_from_elements_at_0_K_eV": {"Y": -3.3, "Cd": 0.0}, "in_equilibrium_with": ["the phases into which the crystal would decompose, in its place", "elemental Cd", "solid CdSe from the Materials Project", "solid Y₂Se₃ from the Materials Project"]}}, "ground_state": {"method": "r²SCAN+rVV10", "program": "our DFT code", "energy_above_hull_meV_per_atom": 8, "magnetic_order": "none"}, "notes_on_the_results": {"notes": ["Aligned by the mean electrostatic potential, HSE06's valence-band top lies 0.14 eV below r²SCAN+rVV10's, and its conduction-band bottom 0.16 eV above r²SCAN+rVV10's, whose gap is 0.13 eV with the supercell's settings. Unless it is said below, a deep level stays put while those edges move, so its depth changes by that edge's shift.", "The level (+1/0) is shallow: no deeper state of its electron was found by a search that began in PBEsol, and a hydrogen-like model with a calculated band mass of 0.054 free-electron masses binds it by under 0.01 eV.", "At a charge of +1, it has 3 Se at 2.74 Å and 1 As at 2.75 Å, where Cd had 1 As at 2.59 Å and 3 Se at 2.68 Å.", "These energies put the crystal 8 meV per atom above its competing phases of other formulas, which is within the functional's error, so it is taken as level with them, which narrows the chemical potentials' range or fixes them.", "At a charge of −1 the extra electrons spread widely from each of the search's usual starting structures that settled in PBEsol, whose conduction band lies too low. So four distorted starting structures were relaxed again at a k-point where that band lies 0.36 eV higher. The lowest structure that kept those electrons localised was relaxed in r²SCAN+rVV10 at the usual k-point, and kept them there too.", "With the Fermi level at the valence-band top, the formation energy is 3.46 eV at a charge of −1. By these runs that charge is never stable, and in a larger cell the defect may not keep it.", "With so narrow a gap in r²SCAN the bands are far from parabolic, so the band mass is rough, and so is a shallow level's depth. Only the nearest neighbours are listed, so longer bonds may be left out.", "The remaining notes are on the crystal's structure and ground state.", "In r²SCAN+rVV10, a gap as narrow as this crystal's is often half the real one, or less."], "on_the_method": {"known_error": "Twenty donors' levels were 0.15 eV from measured ones on average, but the seven deeper than 0.1 eV were 0.4 off and the worst 1.4; formation energies were 0.5 eV off for Schottky and Frenkel pairs, nearly all in halides, and a like calculation of neutral oxygen vacancies was 0.8 eV off."}}, "run_times": {"this_property": ["Our DFT code, r²SCAN single point, 2 runs (10 atoms): 9 s (49 k-points) and 22 s (169 k-points) on 4 vCPUs (AMD EPYC).", "Our DFT code, r²SCAN single point with band energies, 3 runs (10 atoms, 100 k-points): from 14 s (bands at 8 k-points) to 24 s (bands at 55 k-points) on 4 vCPUs (AMD EPYC), summing to 55 s.", "Our DFT code, HSE06 single point (10 atoms, 64 k-points): 96 s on 16 vCPUs (Intel Xeon).", "Our DFT code, HSE06 single point with band energies (10 atoms, 64 k-points, bands at 3 k-points): 1.9 min on 16 vCPUs (Intel Xeon 6975P-C).", "Our DFT code, r²SCAN single point with band energies (10 atoms, 100 k-points, bands at 4 k-points): 31 s on 4 vCPUs (Intel Xeon Platinum 8124M).", "Our DFT code, r²SCAN DFPT permittivity and Born charges with their ground state (10 atoms, 25 k-points): 6.9 min on 4 vCPUs (AMD EPYC).", "Our DFT code, r²SCAN DFPT Γ-point phonons with their ground state (10 atoms, 25 k-points): 43 min on 4 vCPUs (Intel Xeon Platinum 8488C).", "pydefect, finite-size charge corrections, 11 runs: 2 to 3 s each on 4 vCPUs, summing to 25 s.", "Its runs, timed or not, include those on the perfect crystal, and any on an element, but not those behind its hull of competing phases."]}}